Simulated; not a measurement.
{"formula": "CsThS3", "space_group": "C2/m", "property": "Bader charges", "method": {"name": "r²SCAN+rVV10, with Bader's analysis of the density", "program": "our DFT code", "known_error": "In our tests on over 100 crystals, our DFT code's and VASP's mean charges of an element differed by 0.01 e in the median, and by about 0.3 e at most, in perchlorates, where our DFT code's match a calculation with all the electrons."}, "notes": ["Sites are numbered by element in the order of the structure's list, and are given only where an element's atoms differ by 0.05 e or more.", "A Bader charge is not an oxidation state: in a salt it's usually smaller, and in an alloy it also counts how the atoms share the space.", "Our own script averages the atoms' charges, and gives any maximum of the density on a bond between two like atoms of a non-metal or metalloid to those atoms.", "The values leave out spin–orbit coupling.", "The remaining notes are on the crystal's structure and ground state.", "The gap in r²SCAN+rVV10 is typically 20 to 30% too narrow, by our tests."], "structure": {"cell": {"a": 17.866, "b": 4.232, "c": 9.993, "beta": 124.15}, "sites": [["Cs", "4i", 0.0961, 0, 0.4354], ["Th", "4i", 0.3269, 0, 0.9271], ["S", "4i", 0.15, 0, 0.8595], ["S", "4i", 0.2294, 0, 0.2847], ["S", "4i", 0.4789, 0, 0.8796]], "relaxed_in": "r²SCAN+rVV10", "starting_structure": "a calculated one from the Alexandria database"}, "values": {"mean_charges_e": {"Cs": 0.81, "Th": 2.38, "S": -1.06}, "charges_of_unlike_sites_e": {"S1": -1.27, "S2": -1.25, "S3": -0.67}, "mean_basin_volumes_Å3": {"Cs": 37.3, "Th": 20.8, "S": 31.7}}, "ground_state": {"method": "r²SCAN+rVV10", "program": "our DFT code", "energy_above_hull_meV_per_atom": 68, "magnetic_order": "none"}, "notes_on_the_results": {"notes": ["The basins leave out 2% of the cell, where the density is under 0.001 electrons per bohr³."]}, "run_times": {"this_property": ["Our DFT code, r²SCAN+rVV10 single point with Bader charges (10 atoms, 135 k-points): 13 s on 16 vCPUs (Intel Xeon)."]}}